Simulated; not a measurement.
{"formula": "AuIn2", "space_group": "Fm-3m", "property": "the thermal expansion, the Grüneisen parameter, and the volume and bulk modulus when warm", "method": {"name": "quasi-harmonic phonons, starting from the crystal as relaxed in r²SCAN", "program": "The DFT code; the learned potential PET-OMAD; the learned potential PET-MAD; the learned potential PET-OMat", "settings": {"functional": "r2SCAN", "axes": false}, "run_in": "r²SCAN", "by_quantity": ["bulk modulus: r²SCAN, Reuss's bound at 300 K", "Grüneisen parameter, linear thermal expansion: r²SCAN, quasi-harmonic to first order, at 300 K", "heat capacity: r²SCAN, quasi-harmonic to first order, at constant pressure, with the electrons' part, if any, at 300 K"], "in_general": "Phonons at a few wavevectors are calculated with the crystal pulled and pushed, after relaxing it in the chosen functional. Grüneisen's relation gives the expansion, at the volume of 0 K. Further anharmonicity and magnetic disorder are left out. For 50 simple crystals at 300 K, PBEsol and r²SCAN were typically 5–10% off measurement, and one time in ten a quarter off (Adachi, 2009; Corruccini and Gniewek, 1961; others). The DFT code gives the forces and stresses. Our own scripts take the compliance and the phonons by finite differences, and sum over the modes. Learned potentials, on structures that they relaxed, usually guide the choice of wavevectors and swelling.", "caveats": ["Learned potentials only chose its wavevectors and screened its stability.", "Here the full approximation takes each frequency as a straight line in the strain. In our test on seven cubic crystals, a fifth to a third of its rise over the first-order value came from that simplification.", "This first-order formula was chosen here over the full quasi-harmonic one because it matched measured expansions better, and this crystal may have been among those compared."]}, "values": {"mean_linear_thermal_expansion_at_300_K_by_r²SCAN_in_10⁻⁶/K": 18.2, "mean_linear_thermal_expansion_from_300_to_1000_K_by_r²SCAN_in_10⁻⁶/K": null, "mean_Grüneisen_parameter_at_300_K_by_r²SCAN": 2.09, "thermal_pressure_coefficient_at_300_K_by_r²SCAN_in_MPa/K": 3.61, "Reuss_bulk_modulus_at_300_K_by_r²SCAN_in_GPa": "61.2 (and 67.7 at 0 K without vibrations)", "heat_capacity_at_constant_pressure_at_300_K_by_r²SCAN_in_J/(K·mol_of_atoms)": 25.5, "volume_at_300_K_with_vibrations_by_r²SCAN_in_Å³_per_atom": "24.05 (and 23.65 without them)", "mean_linear_thermal_expansion_at_300_K_in_the_full_quasi-harmonic_approximation_by_r²SCAN_in_10⁻⁶/K": 21.2, "share_of_the_positive_part_of_the_expansion_at_300_K_that_modes_with_a_negative_Grüneisen_parameter_cancel_by_r²SCAN_in_%": 0}, "structure": {"cell": {"a": 6.571}, "sites": [["Au", "4a", 0, 0, 0], ["In", "8c", 0.25, 0.25, 0.25]], "relaxed_in": "r²SCAN", "starting_structure": "a measured one from the Crystallography Open Database"}, "notes_on_the_results": {"notes": ["Thermal expansion, quasi-harmonic to first order, in the DFT code with r²SCAN. The phonons are frozen waves at 2 special wavevectors, in supercells of up to 12 atoms, with the crystal pulled and pushed by up to 0.8%. The wavevectors were chosen by the learned potentials PET-OMAD and PET-MAD, which give 21.3 and 20.5 × 10⁻⁶/K for the mean coefficient, on structures that the potentials relaxed and DFT didn't. In our tests such a set typically missed a denser one's mean coefficient by 1%, and one time in ten by 4%.", "At 300 K the mean linear coefficient is 18.2 × 10⁻⁶/K. The mean coefficient is 15.4 at 100 K, 17.7 at 200 K, 18.4 at 400 K, 18.6 at 500 K and 18.8 at 700 K. By 1000 K its mean length has changed by over 1.7%, beyond which this first-order theory isn't trusted. At face value, and if the crystal stays solid, it gives 19.0 at 1000 K, 19.2 at 1300 K and an average of 18.7 from 300 to 1000 K, which isn't counted as a result. The modes and the stiffness are kept as at 0 K, so a real crystal's coefficient usually rises further when hot.", "At 300 K the coefficient is the mean Grüneisen parameter, 2.09, times the heat capacity, 1.73 J/(K cm³), over three times the bulk modulus, 66.2 GPa by Reuss's bound, all at the volume that zero-point motion gives at 0 K. The first two multiply to the thermal pressure coefficient, by which the pressure rises at fixed volume: 3.61 MPa/K. The full quasi-harmonic approximation, which lets the crystal soften as it swells, gives 21.2 × 10⁻⁶/K, which is no surer. Here the full approximation takes each frequency as a straight line in the strain. In our test on seven cubic crystals, a fifth to a third of its rise over the first-order value came from that simplification.", "The lowest third of the modes, at 52 cm⁻¹ on average and with 61% of their kinetic energy on Au, have a Grüneisen parameter of 1.49, and add 4.3 × 10⁻⁶/K to the mean coefficient. For the middle third (96 cm⁻¹, 86% on In) those are 2.48 and 7.1, and for the highest (135 cm⁻¹, 75% on In) 2.31 and 6.5. In our test, a finer set of wavevectors typically moved such a parameter by under 0.1, but by up to 0.4, and a frequency by up to 6%. The electrons add 0.2 × 10⁻⁶/K to the mean coefficient. No mode at these wavevectors has a negative Grüneisen parameter.", "Zero-point motion changes the static crystal's volume by +0.40%, and warming to 300 K by a further +1.31%, which makes 24.05 Å³ per atom. That takes the bulk modulus from the static crystal's 67.7 GPa to 61.2. The heat capacity at 300 K is 24.7 J/(K·mol of atoms) at constant volume, and 25.5 at constant pressure. Of each, 0.2 is the electrons'.", "The calculated modes' frequencies follow, in cm⁻¹ at the volume of 0 K, with each one's Grüneisen parameter under an even pressure in brackets. At q = (1/4, 1/4, 1/4), which stands for 25.0% of the zone: 2 × 26 (0.80), 62 (2.00), 99 (2.26), 2 × 105 (2.27), 2 × 126 (2.45), 129 (2.34). At q = (3/4, 1/4, 1/4), which stands for 75.0% of the zone: 44 (0.96), 54 (1.78), 73 (2.02), 85 (2.62), 87 (2.50), 107 (2.55), 134 (2.13), 140 (2.33), 140 (2.35). Here q is in the reciprocal axes of the conventional cell.", "In DFT the crystal is stable at the wavevectors that were calculated, near the volume that zero-point motion gives it, and hasn't been tested elsewhere. The electrons are smeared by 0.25 eV, which can hide an instability that comes from states near the Fermi level. The crystal is stable throughout the zone in the learned potentials PET-OMAD, PET-MAD and PET-OMat, on structures that the potentials relaxed and DFT didn't. Left out are defects, melting and other changes of phase, and any anharmonicity beyond the modes' shift with strain."], "on_the_method": {"caveats": ["The wavevectors were chosen by the learned potentials PET-OMAD and PET-MAD, which give 21.3 and 20.5 × 10⁻⁶/K for the mean coefficient, on structures that the potentials relaxed and DFT didn't. In our tests such a set typically missed a denser one's mean coefficient by 1%, and one time in ten by 4%.", "For the middle third (96 cm⁻¹, 86% on In) those are 2.48 and 7.1, and for the highest (135 cm⁻¹, 75% on In) 2.31 and 6.5. In our test, a finer set of wavevectors typically moved such a parameter by under 0.1, but by up to 0.4, and a frequency by up to 6%."]}}, "run_times": {"this_calculation": ["The learned potential PET-OMAD, relaxation, and quasi-harmonic phonons in supercells (3-atom unit cell): 31 s on 4 vCPUs (Intel Xeon).", "The learned potential PET-MAD, relaxation, and quasi-harmonic phonons in supercells (3-atom unit cell): 34 s on 4 vCPUs (Intel Xeon).", "The learned potential PET-OMat, relaxation, and quasi-harmonic phonons in supercells (3-atom unit cell): 29 s on 4 vCPUs (Intel Xeon).", "r²SCAN single point, 6 runs (3 atoms, 2,000 k-points): 3 s each on 4 vCPUs (AMD EPYC), summing to 18 s.", "r²SCAN single point, 10 runs (12 atoms): from 11 s (112 k-points) to 25 s (96 k-points) on 16 vCPUs (AMD EPYC), summing to 2.7 min.", "Together these used 51 vCPU-minutes."]}}